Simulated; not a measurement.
{"formula": "CuMoO4", "space_group": "Cmcm", "property": "electronic permittivity and Born charges", "method": {"name": "HSE06 perturbation theory, with the ions held, on the structure from r²SCAN, in its magnetic order and averaged over that order's domains", "program": "dft", "known_error": "In our tests of HSE06 on 15 magnetic insulators, beside four in which it gave no value or didn't finish, the electronic permittivity was typically 6% from the measured one, and no crystal's mean error was much over 10%, except in two compounds of Eu, whose values were 20 and 51% too high."}, "notes": ["The indices and the reflectance, at normal incidence, hold well below the gap and above the vibrations, and the polarisability is by Clausius and Mossotti's relation. A single permittivity is a mean over directions, and the single index and the reflectance follow from the mean electronic permittivity. The principal indices are listed lowest first, and the birefringence is their spread.", "Tensors have x along a and y in the plane of a and b, and a Born tensor is that of the atom at its site's listed position, with a row for each direction of the field. An element's sites are numbered in the structure's order.", "The structure's stability wasn't tested in HSE06.", "The remaining notes are on the crystal's structure and ground state.", "r²SCAN can choose the wrong magnetic order, or give one to a crystal that really has none."], "caution": "Some of these results are doubtful; see the notes after them.", "structure": {"cell": {"a": 5.631, "b": 9.238, "c": 5.889}, "sites": [["Cu", "4a", 0, 0, 0], ["Mo", "4c", 0, 0.3624, 0.25], ["O", "8f", 0, 0.2532, 0.0155], ["O", "8g", 0.2323, 0.9792, 0.25]], "relaxed_in": "r²SCAN", "starting_structure": "a calculated one from the Open Quantum Materials Database"}, "values": {"electronic_permittivity": 3.92, "refractive_index": 1.98, "principal_refractive_indices": [1.917, 1.955, 2.062], "birefringence": 0.145, "reflectance_below_the_gap": 0.108, "electronic_polarisability_Å3_per_formula_unit": 9.01, "electronic_permittivity_tensor": [[4.25, 0, 0], [0, 3.68, 0], [0, 0, 3.82]], "born_charges_e": [{"site": "Cu", "mean": 2.43, "tensor": [[2.74, 0, 0], [0, 2.17, -0.92], [0, 0.23, 2.36]]}, {"site": "Mo", "mean": 4.29, "tensor": [[4.88, 0, 0], [0, 4.05, 0], [0, 0, 3.94]]}, {"site": "O1", "mean": -1.35, "tensor": [[-0.67, 0, 0], [0, -1.56, -0.89], [0, -1.14, -1.81]]}, {"site": "O2", "mean": -2.01, "tensor": [[-3.15, 1.33, 0], [1.2, -1.55, 0], [0, 0, -1.34]]}]}, "ground_state": {"method": "r²SCAN", "program": "dft", "energy_above_hull_meV_per_atom": 44, "magnetic_order": "antiferromagnetic"}, "notes_on_the_results": {"notes": ["Where the gap without exact exchange is narrow or closed, as it is here, HSE06's electronic permittivity can be far off.", "The remaining notes are on the crystal's structure and ground state.", "Started from a learned potential's guess instead, DFT relaxes the crystal into another form, with space group Cmcm and 13.01 Å³ per atom, which is 9 meV per atom lower.", "The crystal lies 44 meV per atom above another structure of this formula, a measured one (COD 1535336) in space group P-1.", "Without a U, the gap in r²SCAN of a compound with moments on an open d shell can be several times too narrow."]}, "run_times": {"this_property": ["HSE06 single point (24 atoms, 32 k-points, spin-polarised): 1.7 min on 16 vCPUs (Intel Xeon).", "HSE06 DFPT permittivity and Born charges with their ground state (24 atoms, 32 k-points, further k-points of its own for the field's response, spin-polarised): 25 min on 32 vCPUs (Intel Xeon).", "Together these used 14 vCPU-hours."]}}